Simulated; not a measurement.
{"formula": "La2FeAuC", "space_group": "P4/mmm", "property": "altermagnetism and spin splitting", "method": {"name": "r²SCAN", "program": "dft", "known_error": "Its classing of a given order agreed with a second analysis for all 137 antiferromagnets in our tests, so it is as sure as the calculated order and structure."}, "notes": ["In the calculated order, spins are opposed in all of the Fe–Fe pairs at 3.78 Å and in none at 5.36 Å. The real crystal's pattern can be another.", "The values leave out spin–orbit coupling.", "The remaining notes are on the crystal's structure and ground state.", "r²SCAN puts the magnetic metals Cr, Fe and Co too low in energy beside many of their compounds, so one that has been made can seem unstable, most of all where that element is among its competing phases.", "r²SCAN can give a metal moments that are too large, or that the real one lacks, and can choose the wrong order."], "values": {"is_altermagnet": false, "largest_spin_moment_within_a_sphere_μB": 2.11}, "structure": {"cell": {"a": 5.359, "c": 3.776}, "sites": [["La", "2e", 0, 0.5, 0.5], ["Fe", "1a", 0, 0, 0], ["Au", "1c", 0.5, 0.5, 0], ["C", "1b", 0, 0, 0.5]], "relaxed_in": "r²SCAN", "starting_structure": "a calculated one from the Alexandria database"}, "ground_state": {"method": "r²SCAN", "program": "dft", "energy_above_hull_meV_per_atom": 55, "magnetic_order": "antiferromagnetic"}, "notes_on_the_results": {"notes": ["It isn't an altermagnet, since a translation takes one spin's atoms to the other's, which makes the two spins' bands the same at every k-point. None of the orders that were searched is one."]}}